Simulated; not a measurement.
{"formula": "Y4C2SbS", "space_group": "P-6m2", "property": "Mössbauer parameters", "of": {"nucleus": "121Sb"}, "method": {"name": "r²SCAN", "program": "dft", "known_error": "In our tests its isomer shifts missed 16 measured ones by 0.5 mm/s on average, and its quadrupole couplings missed 83 measured ones of various elements, three of them Sb's, by 10% in the median."}, "notes": ["The parameters are for atoms at rest. Velocities are for the γ ray of 37.13 keV. The coupling is eQVzz, for the ground level's tabulated quadrupole moment Q of −543 mb (Stone, IAEA, INDC(NDS)-0833, 2021).", "The isomer shift is against InSb, from the density at the nucleus by a straight line that is fitted to the measured shifts of 16 sites. In our tests that line put InSb itself at +0.47 mm/s, and not at zero. How well it ranks similar crystals hasn't been tested.", "Spin–orbit coupling is left out, which can move the gradients at and beside Sb. In our tests it moved some heavy elements' by next to nothing, and Bi's in Bi₂Se₃ by over half."], "values": {"sites": {"Sb": {"isomer_shift_mm_per_s": -0.43, "quadrupole_coupling_mm_per_s": 14.81, "Vzz_1e21_V_per_m2": -33.8, "asymmetry": 0, "Vzz_axis": "along c"}}}, "structure": {"cell": {"a": 3.7, "c": 13.945}, "sites": [["Y", "2g", 0, 0, 0.3654], ["Y", "2h", "1/3", "2/3", 0.174], ["C", "2i", "2/3", "1/3", 0.268], ["Sb", "1a", 0, 0, 0], ["S", "1d", "1/3", "2/3", 0.5]], "relaxed_in": "r²SCAN", "starting_structure": "a calculated one from the Open Quantum Materials Database"}, "ground_state": {"method": "r²SCAN", "program": "dft", "energy_above_hull_meV_per_atom": 75, "magnetic_order": "none"}, "notes_on_the_results": {"notes": ["By Löwdin's projections, Sb's valence shell holds 1.63 s and 3.65 p electrons, of which the p orbital along the axis of Vzz holds 1.43 electrons, and the two across it 1.11 each on average. These counts move charge from anions to cations, so they compare only between sites with like neighbours, and to about 0.03 electron. In our tests such counts followed large changes of a gradient, but not always those of about 10%. In a few test crystals an s electron was worth about −19 mm/s of shift, and a p electron +1."]}, "run_times": {"this_property": ["r²SCAN single point with electric field gradients (8 atoms, 2,904 k-points): 13 s on 16 vCPUs (AMD EPYC).", "r²SCAN single point with electric field gradients (8 atoms, 1,445 k-points): 19 s on 4 vCPUs (AMD EPYC).", "r²SCAN single point (8 atoms, 676 k-points): 11 s on 4 vCPUs (AMD EPYC).", "Together these used 5.5 vCPU-minutes."]}}